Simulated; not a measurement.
{"formula": "Ac4NiAl3O12", "space_group": "I4/mmm", "property": "band gap", "method": {"name": "HSE06, without phonons or spin–orbit coupling, but for the values that name the coupling", "program": "dft", "known_error": "In our tests on 44 magnetic insulators of 3d metals, HSE06 missed the measured gap, mostly an edge of absorption, by 0.7 eV on average, and was usually too wide."}, "notes": ["That is with the moments along c, and is only an estimate, since a magnet's band edges may be other states in the two methods.", "The remaining notes are on the crystal's structure and ground state.", "r²SCAN+U can choose the wrong magnetic order, or give one to a crystal that really has none.", "With a U, an order of the d orbitals can distort a crystal far more than it really does."], "caution": "The crystal's structure or ground state is in some doubt; see the notes after the results.", "structure": {"cell": {"a": 7.701, "c": 7.851}, "sites": [["Ni", "2a", 0, 0, 0], ["Al", "2b", 0, 0, 0.5], ["Al", "4c", 0, 0.5, 0], ["Ac", "8f", 0.25, 0.25, 0.25], ["O", "4d", 0, 0.5, 0.25], ["O", "4e", 0, 0, 0.2638], ["O", "8i", 0.2498, 0, 0], ["O", "8j", 0.2457, 0.5, 0]], "relaxed_in": "r²SCAN+U (U = 2.4 eV on Ni)", "starting_structure": "a calculated one from the Alexandria database"}, "values": {"band_gap_eV": 2.05, "gap_type": null, "least_direct_gap_eV": null, "band_gap_with_spin_orbit_eV": 2.04, "sizes_of_the_largest_moments_within_atomic_spheres_μB": {"Ni": 0.92}}, "ground_state": {"method": "r²SCAN+U", "program": "dft", "energy_above_hull_meV_per_atom": 24, "band_gap_eV": 0.61, "band_gap_with_spin_orbit_eV": 0.6, "magnetic_order": "antiferromagnetic", "kind_of_order_is_decided_in_this_method": false}, "notes_on_the_results": {"notes": ["Whether the gap is direct is left open, since the calculated cell, of 40 atoms, is nearly 8 copies of a smaller one, whose bands it folds together.", "The gap with spin–orbit coupling is HSE06's, less the 0.01 eV that the coupling takes from the gap in r²SCAN+U on this structure.", "The remaining notes are on the crystal's structure and ground state.", "The crystal's relaxation began in space group Im-3m with 20 atoms in the primitive cell, and didn't keep that symmetry.", "The magnetic order is undecided, since the lowest states are too close to rank with confidence."]}, "run_times": {"this_property": ["HSE06 single point with band energies (40 atoms, 3×3×3 k-mesh, bands at 3 k-points, spin-polarised): 2.6 min on 32 vCPUs (Intel Xeon)."]}}